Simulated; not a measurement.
{"property": "hyperfine couplings of a paramagnetic defect, as ESR and ENDOR would see them", "host": "zinc-blende InP", "formula": "InP", "defect": "P on a site of In next to P on a site of In", "symbol": "P_In–P_In", "charge": -1, "spin_S": "1/2", "method": "Every coupling is calculated by DFT, and not measured, in the plane-wave PAW program VASP 6.6.1 (a patched build), with the tensors as in Szász, Hornos, Marsman and Gali (Phys. Rev. B 88, 075202). Each is under its method's name: the screened hybrid HSE06; DD-PBE0, an unscreened hybrid with a share of 1/ε∞ = 0.103 of exact exchange (with ε∞ from r²SCAN in our DFT code); the meta-GGA r²SCAN; or the GGA PBEsol. With less exact exchange a trapped carrier tends to spread further. The cell has 216 sites, on r²SCAN's lattice from our DFT code, with one mean-value k-point, a cutoff of 280 eV and the PAW files In and P_GW. The starting structure and the spin came from an earlier search over sites, shapes and spins, in r²SCAN and HSE06 in our DFT code. HSE06 relaxed it at that spin, aiming at forces under 0.05 eV/Å. Each method was then made self-consistent at that one structure and spin, from HSE06's orbitals. To show the one k-point's error, which is probably smaller in the hybrids, PBEsol was also run on a 2×2×2 Monkhorst–Pack mesh. It leaves out the frozen core's polarisation at In and P. No quadrupole coupling is given for In, as the field gradient there depends too much on the PAW file or on spin–orbit coupling. The calculation is scalar-relativistic, with no spin–orbit coupling, and so has no g shift and no orbital term. It has no vibrations either. Nuclear spins, moments and abundances are from EasySpin's table, after Stone (IAEA INDC(NDS)-0658 and 0650).", "lab_check": "For nuclei other than transition-metal guests' own, the method passed its check against 73 measured couplings of 45 centres: HSE06's median error in a coupling's size was 7%, with 65 within 30%. DD-PBE0's was 7%, r²SCAN's 10% and PBEsol's 19%. HSE06's median error in 16 measured quadrupole couplings' sizes was 8%, and 58 of 71 centres had the point group of their source's model. Signs weren't checked, and many of the measured values were read from abstracts or from others' tables. Another 8 measured centres have no finished calculation.", "known_error": "In tests in HSE06 on a few centres, the largest coupling of the atom with the most spin changed by up to 7% in a cell twice as large (5 centres, in SiC, AlN, Si₃N₄ and HfO₂), by up to 3% with a higher cutoff and finer grids (9 centres), and by under 1% when relaxed further (10). In the first two of those tests, weaker couplings changed by up to 11% and 6%. All of those were at the Γ point. For five more centres in smaller cells of InGaZnO₄, In₂O₃ and ZnO, three of them at a mean-value point, the higher cutoff and finer grids changed none by over 4%. In narrower gaps the spin reaches further, and the errors are larger: for Se⁺ in Si, in PBEsol, 512 sites on a mesh changed the nearest Si's coupling by about 20%, and a weaker one by over a factor of two. Each PAW file was tested on a few small radicals or free ions, against all-electron X2C in PySCF in the same functional, with the coupling's operator by our own code. Each isotope below has VASP's error in a for the worst test with s-like spin, and for the worst with pure p or d spin, whose a comes from polarisation alone, where there was such a test. Those errors are percentages of the all-electron HSE06 value, and a positive one lies on the side away from zero. With p or d spin, much of r²SCAN's and PBEsol's difference from HSE06 in a is this error in the core's treatment, so b and the atoms' spins compare the functionals more fairly. The field gradients weren't tested in that way. Quadrupole couplings of B, Zn, Ga, Ge and In may be somewhat off. Searching 61 defects again, with three times the random moves, found a lower state at 7 of their 183 stable charges (4%).", "definitions": "Couplings are for H = S·A·I, with the state's whole spin S, and include the sign of the isotope's magnetic moment. The isotropic part a is the contact term. The axial part b is half of the dipolar principal value of largest size, so an axial tensor has a + 2b along its axis and a − b across it. At g = 2, 28.0 MHz splits a line by 1 mT. Vzz is the electric field gradient's principal value of largest size, and η is |Vxx − Vyy|/|Vzz|. In the methods other than HSE06, b and Vzz are from the principal values whose axes lie nearest to HSE06's. An atom's spin is the net spin, in electrons, of all the space that is nearer to it than to any other atom, so a vacancy's is shared among its neighbours. The parts by angular momentum are those within its PAW sphere, which misses much of a diffuse orbital and can take in some of a neighbour's. Places are in Å from the defect's middle. They and the axes are in the Cartesian frame of the primitive cell below. A small v is a vacancy.", "notes": ["In the search this charge was never the lowest, at any Fermi level in the gap, so it would be seen only out of equilibrium, as after light or irradiation."], "structure_in_HSE06": {"in_words": "One P lies 0.47 Å from a 4-fold site of In, with 4 P at 2.23 to 2.76 Å. One P lies between the sites, with 3 P at 2.22 to 2.26 Å. A 4-fold site of In is empty, 4.36 Å from the P and 1.38 Å from the P. Those two atoms are 4.81 Å apart. A host's atom between the sites, with an empty site beside it, has sometimes just swung aside, with its bonds whole.", "atoms_as_element_x_y_z_spin": ["P -0.08 2.51 1.68 0.40", "P 0.44 -1.72 -0.53 0.00", "P 0.70 0.38 0.11 0.01", "P 1.08 -2.33 -2.57 0.00", "P 0.96 3.76 3.21 0.02", "P -1.64 3.62 0.52 0.02", "P -1.64 0.52 -2.47 0.00", "P -1.63 -2.23 0.19 0.00", "P -1.65 0.88 3.15 0.19", "In 2.63 -3.81 -1.14 0.00", "In 2.43 -0.74 1.70 0.00", "In -0.34 -3.78 1.81 0.00"]}, "spin_on_all_atoms_by_element": {"HSE06": {"In": 0.22, "P": 0.78}, "DD-PBE0": {"In": 0.23, "P": 0.77}, "r²SCAN": {"In": 0.21, "P": 0.79}, "PBEsol": {"In": 0.26, "P": 0.74}, "PBEsol on the mesh": {"In": 0.26, "P": 0.74}}, "isotopes": {"³¹P": {"I": "1/2", "γ/2π_MHz/T": 17.251, "natural_abundance_percent": 100.0, "tests_on_radicals": {"with s-like spin": {"all_electron_a_in_HSE06_MHz": 1159, "VASP's_error_percent": {"HSE06": 2, "r²SCAN": -4, "PBEsol": 3}}, "with pure p spin": {"all_electron_a_in_HSE06_MHz": 131, "VASP's_error_percent": {"HSE06": 14, "r²SCAN": -21, "PBEsol": 31}}, "VASP's_error_in_b_in_HSE06_percent": -1}}, "¹¹⁵In": {"I": "9/2", "γ/2π_MHz/T": 9.386, "Q_barn": 0.77, "natural_abundance_percent": 95.71, "tests_on_radicals": {"with s-like spin": {"all_electron_a_in_HSE06_MHz": 3007, "VASP's_error_percent": {"HSE06": -1, "r²SCAN": 1, "PBEsol": 4}}, "with pure p spin": {"all_electron_a_in_HSE06_MHz": -489, "VASP's_error_percent": {"HSE06": 8, "r²SCAN": 53, "PBEsol": 2}}, "VASP's_error_in_b_in_HSE06_percent": 2}}}, "about_the_shells": "No symmetry was imposed on the runs. The approximate point group has those of the crystal's operations that keep the nearby atoms within 0.07 Å (0.2 Å in a flexible network, if its bonds match), and the main spins and their couplings within 15%, in HSE06 or on a mesh if one was run. Spins and tensors are averaged over it, since the supercell and its k-point often have less symmetry than the defect. Where they split like nuclei by more than that, the group found is too low. A shell is the nuclei of one element that lie about as far from the defect's middle and whose principal values match within about 5% of the largest, by symmetry or by chance. Its values are their mean, and its place, neighbours and axis are those of one of them. Only the defect's own atoms, those with the most spin and the most strongly coupled are given, and none that lies nearly as close to the defect's image in the next cell. The values are for one frozen structure, whose spin can be gathered on fewer atoms than ESR finds. A real centre that hops or tunnels between like distortions shows their average, and one on another of the host's sites may differ.", "approximate_point_group": "C1", "shells": [{"nucleus": "³¹P", "count": 1, "role": "the defect's own and the one with the most spin in HSE06", "place_Å": "-0.08 2.51 1.68", "neighbours": "2 P at 2.23 to 2.24 Å", "spin_on_each_atom": {"HSE06": 0.4, "DD-PBE0": 0.368, "r²SCAN": 0.384, "PBEsol": 0.315, "PBEsol on the mesh": 0.317}, "spin_in_its_sphere_in_HSE06": {"s": 0.03, "p": 0.214, "d": 0.003}, "isotropic_a_MHz": {"HSE06": 584, "DD-PBE0": 498, "r²SCAN": 623, "PBEsol": 423, "PBEsol on the mesh": 470}, "axial_b_MHz": {"HSE06": 142, "DD-PBE0": 130, "r²SCAN": 135, "PBEsol": 110, "PBEsol on the mesh": 111}, "principal_values_in_HSE06_MHz": [868, 442, 441], "axis_of_b_in_HSE06": "-0.62 -0.47 0.63"}, {"nucleus": "³¹P", "count": 1, "role": "the defect's own", "caution": "Some of these results are doubtful; see the notes after them.", "place_Å": "0.44 -1.72 -0.53", "from_the_nearest_atom_with_the_most_spin_Å": 4.81, "neighbours": "3 P at 2.22 to 2.26 Å", "spin_on_each_atom": {"HSE06": 0.002, "DD-PBE0": 0.004, "r²SCAN": 0.002, "PBEsol": 0.007, "PBEsol on the mesh": 0.007}, "isotropic_a_MHz": {"HSE06": -7.91, "DD-PBE0": -4.59, "r²SCAN": -6.8, "PBEsol": 0.98, "PBEsol on the mesh": -2.49}, "axial_b_MHz": {"HSE06": 2.59, "DD-PBE0": 3.15, "r²SCAN": 3.16, "PBEsol": 3.89, "PBEsol on the mesh": 3.27}, "principal_values_in_HSE06_MHz": [-11.3, -9.68, -2.72], "axis_of_b_in_HSE06": "-0.19 0.90 0.39", "notes_on_the_results": {"caution": ["Between the one k-point and the mesh, PBEsol differs by over a third in this shell's largest hyperfine coupling, so every method is rough there."]}}, {"nucleus": "³¹P", "count": 1, "place_Å": "-1.65 0.88 3.15", "from_the_nearest_atom_with_the_most_spin_Å": 2.7, "neighbours": "3 In at 2.54 to 2.56 Å and 1 P at 2.70 Å", "spin_on_each_atom": {"HSE06": 0.188, "DD-PBE0": 0.177, "r²SCAN": 0.195, "PBEsol": 0.157, "PBEsol on the mesh": 0.161}, "spin_in_its_sphere_in_HSE06": {"s": 0.052, "p": 0.065, "d": 0.004}, "isotropic_a_MHz": {"HSE06": 1122, "DD-PBE0": 1050, "r²SCAN": 1095, "PBEsol": 955, "PBEsol on the mesh": 955}, "axial_b_MHz": {"HSE06": 35.8, "DD-PBE0": 33.8, "r²SCAN": 35.7, "PBEsol": 29.5, "PBEsol on the mesh": 30.6}, "principal_values_in_HSE06_MHz": [1193, 1087, 1085], "axis_of_b_in_HSE06": "-0.57 -0.57 0.59"}, {"nucleus": "¹¹⁵In", "count": 1, "place_Å": "-3.11 -0.67 1.75", "from_the_nearest_atom_with_the_most_spin_Å": 4.39, "neighbours": "4 P at 2.54 to 2.66 Å", "spin_on_each_atom": {"HSE06": 0.035, "DD-PBE0": 0.037, "r²SCAN": 0.032, "PBEsol": 0.038, "PBEsol on the mesh": 0.034}, "spin_in_its_sphere_in_HSE06": {"s": 0.01, "p": 0.009, "d": 0.005}, "isotropic_a_MHz": {"HSE06": 276, "DD-PBE0": 340, "r²SCAN": 306, "PBEsol": 413, "PBEsol on the mesh": 343}, "axial_b_MHz": {"HSE06": 8.25, "DD-PBE0": 7.75, "r²SCAN": 7.76, "PBEsol": 6.9, "PBEsol on the mesh": 6.14}, "principal_values_in_HSE06_MHz": [293, 271, 264], "axis_of_b_in_HSE06": "0.34 0.00 0.94"}, {"nucleus": "¹¹⁵In", "count": 1, "place_Å": "2.59 5.13 1.77", "from_the_nearest_atom_with_the_most_spin_Å": 3.74, "neighbours": "4 P at 2.55 to 2.57 Å", "spin_on_each_atom": {"HSE06": 0.024, "DD-PBE0": 0.025, "r²SCAN": 0.023, "PBEsol": 0.026, "PBEsol on the mesh": 0.022}, "spin_in_its_sphere_in_HSE06": {"s": 0.008, "p": 0.008, "d": 0.005}, "isotropic_a_MHz": {"DD-PBE0": 235, "r²SCAN": 239, "PBEsol": 260, "PBEsol on the mesh": 203}, "axial_b_MHz": {"HSE06": 6.56, "DD-PBE0": 6.36, "r²SCAN": 6.72, "PBEsol": 5.82, "PBEsol on the mesh": 5.26}, "principal_values_in_HSE06_MHz": [227, 209, 206], "axis_of_b_in_HSE06": "-0.29 -0.25 0.92"}, {"nucleus": "¹¹⁵In", "count": 1, "place_Å": "-0.32 5.11 -1.12", "from_the_nearest_atom_with_the_most_spin_Å": 3.83, "neighbours": "4 P at 2.55 to 2.58 Å", "spin_on_each_atom": {"HSE06": 0.02, "DD-PBE0": 0.02, "r²SCAN": 0.019, "PBEsol": 0.019, "PBEsol on the mesh": 0.023}, "spin_in_its_sphere_in_HSE06": {"s": 0.007, "p": 0.007, "d": 0.004}, "isotropic_a_MHz": {"PBEsol": 176, "PBEsol on the mesh": 235}, "axial_b_MHz": {"HSE06": 5.86, "DD-PBE0": 5.43, "r²SCAN": 5.84, "PBEsol": 4.53, "PBEsol on the mesh": 5.38}, "principal_values_in_HSE06_MHz": [193, 177, 174], "axis_of_b_in_HSE06": "0.85 0.37 -0.39"}, {"nucleus": "¹¹⁵In", "count": 1, "place_Å": "-0.42 -0.75 4.69", "from_the_nearest_atom_with_the_most_spin_Å": 4.45, "neighbours": "4 P at 2.56 to 2.57 Å", "spin_on_each_atom": {"HSE06": 0.032, "DD-PBE0": 0.031, "r²SCAN": 0.028, "PBEsol": 0.029, "PBEsol on the mesh": 0.033}, "spin_in_its_sphere_in_HSE06": {"s": 0.004, "p": 0.011, "d": 0.005}, "isotropic_a_MHz": {"PBEsol": 109, "PBEsol on the mesh": 157}, "axial_b_MHz": {"HSE06": 8.96, "DD-PBE0": 8.53, "r²SCAN": 8.18, "PBEsol": 7.5, "PBEsol on the mesh": 8.32}, "principal_values_in_HSE06_MHz": [125, 101, 96.6], "axis_of_b_in_HSE06": "0.91 -0.22 0.35"}, {"nucleus": "¹¹⁵In", "count": 1, "place_Å": "-3.25 2.11 4.71", "from_the_nearest_atom_with_the_most_spin_Å": 4.41, "neighbours": "4 P at 2.55 to 2.58 Å", "spin_on_each_atom": {"HSE06": 0.028, "DD-PBE0": 0.029, "r²SCAN": 0.025, "PBEsol": 0.028, "PBEsol on the mesh": 0.027}, "spin_in_its_sphere_in_HSE06": {"s": 0.004, "p": 0.01, "d": 0.004}, "isotropic_a_MHz": {"HSE06": 103, "DD-PBE0": 127, "r²SCAN": 104, "PBEsol": 152, "PBEsol on the mesh": 124}, "axial_b_MHz": {"HSE06": 7.79, "DD-PBE0": 7.66, "r²SCAN": 7.25, "PBEsol": 7.14, "PBEsol on the mesh": 6.91}, "principal_values_in_HSE06_MHz": [119, 96.7, 93.5], "axis_of_b_in_HSE06": "-0.28 0.93 0.24"}], "agreement_between_methods": {"about": "Each is against HSE06. The overlap is 1 − Σ|s − s′|/Σ(|s| + |s′|) over all atoms, and is 1 where their spins are the same. The counts and the mean are over the shells above that have a principal value of 5 MHz or more in HSE06, and the mean is of the changes' sizes, in the principal value whose axis lies nearest to that of HSE06's largest.", "DD-PBE0": {"overlap_of_the_atoms'_spins": 0.96, "shells_with_the_same_sign_of_a": "8 of 8", "same_strongest_shell": true, "mean_change_in_the_largest_principal_value_percent": 13}, "r²SCAN": {"overlap_of_the_atoms'_spins": 0.97, "shells_with_the_same_sign_of_a": "8 of 8", "same_strongest_shell": true, "mean_change_in_the_largest_principal_value_percent": 5}, "PBEsol": {"overlap_of_the_atoms'_spins": 0.88, "shells_with_the_same_sign_of_a": "7 of 8", "same_strongest_shell": true, "mean_change_in_the_largest_principal_value_percent": 27}}, "host_crystal": {"space_group": "F-43m", "primitive_cell_Å": ["2.9534 -2.9534 0.0000", "-2.9534 0.0000 -2.9533", "2.9534 2.9534 0.0000"], "supercell_matrix": [[-3, -6, -3], [-3, 0, 3], [-3, 0, -3]], "nearest_image_Å": 17.7}, "run_times": ["a rough start in PBEsol or PBEsol+U, an HSE06 relaxation, and the couplings in HSE06 and then in the three other methods, and in PBEsol on a mesh, in VASP (216 atoms): 10,802 s on 32 vCPUs (AMD EPYC)."]}